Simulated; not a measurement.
{"step": "Zn–O + H₂ → Zn–H + H–O", "site": "one of the stack's own Zn–O bonds", "place": "0.6 Å into the amorphous SiO₂ from interface 1, amorphous InGaZnO₄ under amorphous SiO₂", "stack": "amorphous SiO₂ on amorphous InGaZnO₄", "series": ["the reactions of one bond (at Zn56–O105, one of the stack's own Zn–O bonds) in a stack of amorphous SiO₂ on amorphous InGaZnO₄, by the reagent", "the step X–Y + H₂ → X–H + H–Y (X and Y are the bond's own atoms), at the bonds of one interface in a stack of amorphous SiO₂ on amorphous InGaZnO₄, at interface 1, amorphous InGaZnO₄ under amorphous SiO₂"], "model": "The clean cell has 245 atoms and is 11.0 × 11.0 Å in the plane. It repeats 14 Å of amorphous InGaZnO₄ and 12 Å of amorphous SiO₂, with no vacuum. The periodic stack has 14 Å of amorphous InGaZnO₄ and 12 Å of amorphous SiO₂, with two abrupt interfaces and no hydrogen. Both glasses were melted and quenched together, with walls to keep their cations from mixing, on the learned potential NEP89, and then annealed on the learned potential PET-MAD, while a restraint kept the layers from polarising along the normal. This one was chosen from 8 that r²SCAN relaxed, by their energies, gaps, built-in fields and odd coordinations. r²SCAN aged it by keeping whichever of 644 local disturbances lowered it, and relaxed its atoms and its period at a fixed area. The disorder of so small a cell leaves a built-in field of about 0.6 V/nm in the amorphous SiO₂, in r²SCAN. It is one model of many possible local structures.", "method": "Plane-wave PAW DFT in our DFT code, with waves that fade out about a cutoff of 510 eV and end at 561, the one k-point (¼, ¼, ¼) and 0.01 eV of Gaussian smearing. A model of springs sketched routes for this step, with its possible partners and the sides from which they meet. PET-MAD and another learned potential followed those, and proposed 2 routes. The meta-GGA r²SCAN took a single point at each one's top, and relaxed the ends of each, with all atoms free in a fixed lattice. It ran a climbing-image nudged elastic band of five inner images on 1 of them. The screened hybrid HSE06 then relaxed that route's ends and band again. The values in the double range-separated hybrid HISS are single points on HSE06's structures. The values in r²SCAN+rVV10 and the GGA RPBE are single points on r²SCAN's structures. The periodic images of each stage's fitted dipole are removed by this study's own model of layered dielectrics. Every functional's start, top and end were solved with a search for lower electronic states. This is one step at one site of one model, and another mechanism can be lower. The energies have no vibrations, tunnelling or temperature.", "known_errors": "Against 10 measured activation energies of H₂'s reaction with dangling bonds and of the H's loss, with zero-point terms, HSE06 was 0.35 eV off on average (16% of their size). That missed our marks, but beat predicting no change between like cases. The others' mean misses were: HISS 0.36 eV (17%), r²SCAN 0.39 eV (18%). At the Si and Ge of a channel, its barriers counted from H₂ in the gas were on average 0.33 eV too low (21%), and its energies to free an H atom 0.48 eV too high (18%). Some of the measured barriers count from H₂ dissolved in the oxide, which could move that first error by 0.1 eV (6%) either way. Those are all in Si, SiGe, SiC or SiO₂, and no other material's, passivant's or step's energy was checked. In 162 cases drawn at random, a wider search from another seed found a top over 0.1 eV lower in r²SCAN for 11, by up to 1.05 eV (65% of its barrier). In 124 cases, VASP's r²SCAN barrier on the same structures differed by 0.01 eV on average (0.9%).", "notes": ["In HSE06 no part of the molecule ends on the bond's own Zn56.", "The two paths differ in whether Zn56–H246 changes, so some of the functionals' spread may come from that."], "conventions": "The reaction energy is the end's less the start's. Each is this route's own local minimum, with the reactants or the products side by side, and their lowest form can lie well under it. Atoms keep their numbers in the clean stack, but for added ones and the site's own H, which follow those, and z runs across the layers. Each near atom is given in one periodic image, so a bond may cross the cell's edge. An IAO charge is an atom's charge in our DFT code's intrinsic atomic orbitals.", "bonds_in_HSE06": {"broken": ["Zn52–O67", "Zn56–O105", "H246–H247"], "formed": ["Zn52–H246", "O105–H247"]}, "barrier_eV": {"HSE06": 2.44, "HISS": 2.52, "r²SCAN": 2.43, "r²SCAN+rVV10": 2.4, "RPBE": 2.63}, "reverse_barrier_eV": {"HSE06": 0.38, "HISS": 0.48, "r²SCAN": 0.32, "r²SCAN+rVV10": 0.31, "RPBE": 0.22}, "reaction_energy_eV": {"HSE06": 2.06, "HISS": 2.04, "r²SCAN": 2.12, "r²SCAN+rVV10": 2.1, "RPBE": 2.41}, "eV over the neutral site alone and H₂ in the gas": {"start": {"HSE06": 0.0, "HISS": -0.01, "r²SCAN": -0.04, "r²SCAN+rVV10": -0.13, "RPBE": 0.09}, "top": {"HSE06": 2.44, "HISS": 2.51, "r²SCAN": 2.39, "r²SCAN+rVV10": 2.27, "RPBE": 2.71}, "end": {"HSE06": 2.07, "HISS": 2.03, "r²SCAN": 2.08, "r²SCAN+rVV10": 1.97, "RPBE": 2.49}}, "agreement_of_the_functionals": {"spread_of_the_barrier": "0.23 eV, or 9% of HSE06's barrier", "all_give_the_reaction_energy_one_sign": true}, "paths": {"HSE06": {"distance_along_it_angstrom": [0.0, 1.79, 3.58, 5.16, 6.9, 8.52, 10.03], "uncorrected_energy_eV": [0.0, 0.02, 0.09, 0.36, 0.74, 2.44, 2.07], "lengths_angstrom": {"Zn52–O67": [1.99, 1.99, 1.99, 1.99, 2.0, 2.08, 2.35], "Zn52–H246": [7.27, 6.2, 5.28, 4.13, 2.92, 2.4, 1.61], "Zn56–O105": [2.28, 2.28, 2.25, 2.18, 2.27, 2.68, 2.84], "Zn56–H246": [6.36, 5.56, 4.5, 3.49, 2.49, 1.68, 1.97], "O105–H247": [4.23, 3.5, 2.85, 2.42, 2.11, 1.02, 0.97], "H246–H247": [0.74, 0.74, 0.74, 0.74, 0.74, 1.52, 2.73]}}, "r²SCAN": {"distance_along_it_angstrom": [0.0, 2.2, 3.98, 5.0, 7.09, 9.05, 10.43], "uncorrected_energy_eV": [0.0, 0.05, 0.11, 0.17, 0.68, 2.43, 2.12], "lengths_angstrom": {"Zn52–O67": [1.97, 1.97, 1.98, 1.98, 1.98, 2.07, 2.31], "Zn52–H246": [7.44, 6.33, 4.86, 4.62, 3.13, 2.34, 1.62], "Zn56–O105": [2.24, 2.25, 2.2, 2.16, 2.15, 2.68, 2.82], "Zn56–H246": [6.45, 5.48, 3.85, 3.83, 2.61, 1.65, 1.93], "O105–H247": [4.36, 3.11, 3.22, 2.61, 2.15, 1.01, 0.97], "H246–H247": [0.74, 0.74, 0.74, 0.74, 0.74, 1.61, 2.68]}}}, "hydrogen's_vibrations_in_r²SCAN": {"moving_atoms_with_all_others_held": ["H246", "H247"], "harmonic_modes_per_cm": {"start": [115, 126, 190, 241, 275, 4398], "top": ["146i", 826, 930, 1165, 1535, 2779], "end": [409, 792, 1058, 1118, 1536, 3526], "H₂ in the gas": [4437]}, "zero_point_energy_to_add_eV": {"barrier": {"H": 0.117, "D": 0.083}, "top_over_H₂_in_the_gas": {"H": 0.17, "D": 0.12}, "reverse_barrier": {"H": -0.075, "D": -0.053}, "reaction_energy": {"H": 0.192, "D": 0.136}}}, "rates": {"about": "Estimates as (kT/h) exp(−barrier/kT), with any zero-point term above, and with no entropy or tunnelling. They are for atoms that already lie as at that end, so the supply of a reactant isn't in them. A barrier under 0.15 eV has none, nor has a path with no top between its ends, or an end that is held or that lies over a dip. The isotope ratio is from the harmonic partition functions of the modes above. An error of 0.1 eV is a factor of 18 at 125 °C, and of 6 at 400 °C.", "forward at 125 °C": {"log10_per_second": {"HSE06": -19.4, "HISS": -20.5, "r²SCAN": -19.3, "r²SCAN+rVV10": -18.9, "RPBE": -21.9}, "spread_in_decades": 3.0, "rate_over_that_with_D_for_every_moving_H": 1.1}, "forward at 400 °C": {"log10_per_second": {"HSE06": -6.0, "HISS": -6.6, "r²SCAN": -5.9, "r²SCAN+rVV10": -5.7, "RPBE": -7.4}, "spread_in_decades": 1.7, "rate_over_that_with_D_for_every_moving_H": 1.5}, "reverse at 125 °C": {"log10_per_second": {"HSE06": 9.1, "HISS": 7.8, "r²SCAN": 9.8, "r²SCAN+rVV10": 9.9}, "spread_in_decades": 2.1, "rate_over_that_with_D_for_every_moving_H": 2.2}, "reverse at 400 °C": {"log10_per_second": {"HSE06": 10.9, "HISS": 10.1, "r²SCAN": 11.3, "r²SCAN+rVV10": 11.4}, "spread_in_decades": 1.3, "rate_over_that_with_D_for_every_moving_H": 1.8}}, "electrons_in_HSE06": {"gap of amorphous InGaZnO₄, eV": 2.62, "start": {"iao_charges": {"H246": 0.0, "H247": 0.0, "Zn56": 1.55, "O105": -0.95}}, "top": {"iao_charges": {"H246": -0.51, "H247": 0.37, "Zn56": 1.46, "O105": -0.77}, "localised orbitals over the valence edge of amorphous InGaZnO₄": [{"eV": 1.07, "spin": "both", "filling": 1.0, "largest_shares": {"H246": 0.38, "Zn56": 0.12, "O63": 0.11, "O67": 0.08}}]}, "end": {"iao_charges": {"H246": -0.54, "H247": 0.45, "Zn56": 1.52, "O105": -0.75}, "localised orbitals over the valence edge of amorphous InGaZnO₄": [{"eV": 1.01, "spin": "both", "filling": 1.0, "largest_shares": {"H246": 0.39, "O67": 0.11, "Zn52": 0.11}}]}}, "ends_in_HSE06": {"start": [{"atom": "H246", "bonds_angstrom": {"H247": 0.745}}, {"atom": "H247", "bonds_angstrom": {"H246": 0.745}}, {"atom": "Zn56", "bonds_angstrom": {"O63": 1.959, "O67": 1.978, "O130": 2.014, "O194": 2.043, "O105": 2.282}}, {"atom": "O105", "bonds_angstrom": {"Si174": 1.637, "Si149": 1.661, "Zn56": 2.282}, "bond_angles_degrees": [90.1, 109.6, 136.6]}], "end": [{"atom": "H246", "bonds_angstrom": {"Zn52": 1.614}}, {"atom": "H247", "bonds_angstrom": {"O105": 0.971}}, {"atom": "Zn56", "bonds_angstrom": {"O67": 1.924, "O63": 1.97, "O130": 2.021, "O194": 2.066}, "bond_angles_degrees": [81.6, 86.4, 94.0, 116.2, 132.6, 139.5]}, {"atom": "O105", "bonds_angstrom": {"H247": 0.971, "Si174": 1.761, "Si149": 1.799}, "bond_angles_degrees": [111.7, 116.4, 131.9]}]}, "near_atoms_in_HSE06_angstrom": {"start": {"H247": [-0.61, -0.73, 4.1], "O105": [-0.29, -0.92, -0.11], "H246": [-0.11, -0.22, 4.32], "Zn56": [-0.45, 0.34, -2.0], "Si149": [-1.94, -0.82, 0.09], "Si174": [0.81, -2.11, -0.33], "O63": [1.44, 0.82, -1.83], "O194": [-2.28, 0.22, -1.12], "O200": [-2.3, -0.16, 1.52], "O116": [2.08, -1.88, 0.61], "O177": [1.41, 2.46, 0.18], "O243": [1.29, -2.07, -1.87], "Si165": [1.88, 2.31, -1.38], "O107": [-2.6, -2.24, -0.02], "O179": [-1.06, 3.21, 0.95], "O244": [0.14, -3.54, 0.01], "Si175": [0.55, 3.44, 1.13], "O130": [0.03, -0.3, -3.85], "O67": [-1.39, 1.93, -2.72], "In36": [2.17, -0.66, -3.18], "Zn52": [-1.04, 3.64, -1.77], "O64": [0.98, 3.48, -2.11], "Ga1": [-3.2, 1.64, -2.01], "Ga14": [-1.02, -1.72, -4.32], "O245": [-3.02, 3.57, -1.86], "O191": [-3.23, 0.53, 3.78], "O215": [2.22, 0.84, 4.97], "O236": [0.15, -3.47, 5.15], "O104": [-0.06, 0.48, 7.3]}, "top, those over 0.1 Å from the start": {"H247": [0.0, 0.0, 0.0], "O105": [-0.3, -0.97, 0.07], "H246": [-0.42, 1.35, -0.56], "Zn56": [-0.35, 0.63, -2.07], "Si149": [-2.08, -0.87, -0.01], "Si174": [0.85, -2.21, -0.3], "O63": [1.71, 0.79, -1.78], "O194": [-2.39, 0.0, -1.32], "O200": [-2.42, -0.12, 1.37], "O177": [1.59, 2.51, 0.26], "Si165": [1.99, 2.31, -1.32], "O107": [-2.51, -2.37, -0.02], "O130": [0.09, -0.35, -3.74], "O67": [-1.52, 1.93, -2.93], "Zn52": [-1.01, 3.43, -1.6], "Ga14": [-1.01, -1.73, -4.21], "O245": [-2.99, 3.49, -1.75]}, "end, those over 0.1 Å from the start": {"H247": [0.28, -0.2, 0.46], "O105": [-0.2, -0.99, 0.15], "H246": [-0.74, 2.0, -0.77], "Zn56": [-0.43, 0.64, -2.17], "Si174": [0.9, -2.29, -0.29], "O63": [1.49, 0.74, -1.74], "O194": [-2.21, 0.08, -1.28], "O200": [-2.34, -0.1, 1.4], "O116": [2.14, -1.96, 0.65], "O177": [1.52, 2.39, 0.27], "Si165": [1.94, 2.25, -1.31], "O107": [-2.43, -2.32, -0.06], "O179": [-0.93, 3.16, 1.36], "O244": [0.15, -3.66, 0.06], "Si175": [0.67, 3.37, 1.24], "O130": [0.12, -0.41, -3.8], "O67": [-1.61, 1.8, -3.15], "Zn52": [-1.0, 3.4, -1.53], "O64": [1.09, 3.41, -2.09], "Ga1": [-3.19, 1.61, -2.11]}}, "run_times": ["r²SCAN relaxation in our DFT code (245 atoms): 102 s on 16 vCPUs (AMD EPYC).", "r²SCAN single point with a search for lower states in our DFT code, 4 runs (245 to 247 atoms): 126 to 323 s each on 16 vCPUs (AMD EPYC, Intel Xeon).", "sketches of the reaction's routes from a model of springs, 2 runs: 4 to 5 s each on 2 vCPUs (AMD EPYC).", "searches for saddles and their ends with a learned potential, and not DFT, 2 runs (247 atoms): 28 to 39 s each on one shared H100.", "r²SCAN single point in our DFT code, 5 runs (247 atoms): 46 to 99 s each on 16 vCPUs (AMD EPYC, Intel Xeon).", "r²SCAN relaxation of a reaction's end in our DFT code, 12 runs (247 atoms): 129 to 274 s each on 16 vCPUs (AMD EPYC).", "search of the reaction's routes with the learned potential PET-MAD, 2 runs (247 atoms): 874 to 1,517 s each on 16 vCPUs (AMD EPYC, Intel Xeon).", "r²SCAN elastic band in our DFT code, 2 runs (247 atoms): 1,218 to 1,760 s each on 16 vCPUs (AMD EPYC, Intel Xeon).", "HSE06 relaxation in our DFT code (245 atoms): 22 s on one H200.", "HSE06 single point with a search for lower states in our DFT code, 4 runs (245 to 247 atoms): 34 to 40 s each on one H200.", "HSE06 relaxation of a reaction's end in our DFT code, 2 runs (247 atoms): 16 to 18 s each on one H200.", "HSE06 elastic band in our DFT code (247 atoms): 132 s on one H200.", "HISS single point with a search for lower states in our DFT code, 4 runs (245 to 247 atoms): 61 to 72 s each on one H200.", "RPBE single point with a search for lower states in our DFT code, 4 runs (245 to 247 atoms): 87 to 154 s each on 16 vCPUs (AMD EPYC, Intel Xeon).", "r²SCAN+rVV10 single point with a search for lower states in our DFT code, 4 runs (245 to 247 atoms): 108 to 200 s each on 16 vCPUs (AMD EPYC).", "r²SCAN displacements of hydrogen in our DFT code, 3 runs (247 atoms): 318 to 470 s each on 16 vCPUs (AMD EPYC, Intel Xeon)."]}